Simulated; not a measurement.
{"formula": "SrZrPd6", "space_group": "P4/mmm", "property": "relaxed structure and formation energy", "method": {"name": "r²SCAN", "program": "dft", "known_error": "On alloys and other crystals with few anions or none in our tests, it missed measured formation enthalpies by 0.05 eV per atom and volumes by 1.5% on average. Its competing phases and elements may have used any of our builds. Put on one zero, their energies agreed within 0.13 meV per atom in nine of ten, but about one magnetic run in fifty ended in another state."}, "notes": ["The hull is built from a list of measured and predicted phases of these elements, in the same method. Most of those were relaxed by a learned potential and then loosely by DFT, which in a few left the potential's cell as it was.", "In our tests the cohesive energies of 22 transition metals missed by 0.4 eV per atom on average, and a compound carries its elements' errors in proportion.", "The states at the Fermi level are averaged over about 0.1 eV.", "A label such as Pd1 counts that element's sites, in the structure's order.", "Our list of phases has no other structure of this formula, so none was compared."], "structure": {"cell": {"a": 4.1, "c": 8.222}, "sites": [["Sr", "1a", 0, 0, 0], ["Zr", "1b", 0, 0, 0.5], ["Pd", "1c", 0.5, 0.5, 0], ["Pd", "1d", 0.5, 0.5, 0.5], ["Pd", "4i", 0, 0.5, 0.2709]], "relaxed_in": "r²SCAN", "before_relaxation": {"source": "a guess, made by putting other elements into a known structure and scaling its cell", "space_group": "P4/mmm", "cell": {"a": 4.156, "c": 8.233}, "sites": [["Sr", "1a", 0, 0, 0], ["Zr", "1b", 0, 0, 0.5], ["Pd", "1c", 0.5, 0.5, 0], ["Pd", "1d", 0.5, 0.5, 0.5], ["Pd", "4i", 0, 0.5, 0.2489]]}}, "values": {"formation_energy_eV_per_atom": -0.638, "energy_above_hull_meV_per_atom": 55, "cohesive_energy_eV_per_atom": 4.65, "band_gap_eV": 0.0, "states_at_fermi_level_per_eV_per_atom": 0.28, "unenhanced_sommerfeld_coefficient_mJ_per_K2_per_mol_of_atoms": 0.66, "density_g_per_cm3": 9.82, "volume_Å3_per_atom": 17.27, "magnetic_order": "none", "dimensions_of_bonding": 3, "is_polar": false, "nearest_neighbours_Å": {"Pd–Pd": 2.78, "Zr–Pd": 2.78, "Sr–Pd": 2.9}, "neighbours": {"Sr": "12 Pd (4 at 2.90 and 8 at 3.03 Å) [cuboctahedron]", "Zr": "12 Pd (8 at 2.78 and 4 at 2.90 Å) [cuboctahedron]", "Pd1": "4 Sr at 2.90 Å and 8 Pd at 3.03 Å [cuboctahedron]", "Pd2": "8 Pd at 2.78 Å and 4 Zr at 2.90 Å [cuboctahedron]", "Pd3": "2 Zr at 2.78 Å, 8 Pd (2 at 2.78, 4 at 2.90 and 2 at 3.03 Å) and 2 Sr at 3.03 Å [cuboctahedron]"}, "lowest_mixture_of_other_formulas": [{"formula": "SrPd3", "space_group": "R-3m", "share_of_atoms": 0.5, "formation_energy_eV_per_atom": -0.54, "structure_is_from": "Alexandria"}, {"formula": "ZrPd3", "space_group": "P6_3/mmc", "share_of_atoms": 0.5, "formation_energy_eV_per_atom": -0.847, "structure_is_from": "the Materials Project"}], "energy_above_that_mixture_meV_per_atom": 55}, "notes_on_the_results": {"notes": ["DFT reaches this structure both by itself and after a learned potential has taken the relaxation's first steps. No distortion of lower symmetry was looked for, except any that an order of spins or orbitals brings, so the crystal may be unstable against one.", "The formation energy is relative to fcc Sr (ferromagnetic in r²SCAN, unlike the real metal; the moments lower that metal by about 8 meV per Sr atom), ω-Zr (lower in r²SCAN than its usual form) and fcc Pd (ferromagnetic in r²SCAN, unlike the real metal; the moments lower that metal by about 10 meV per Pd atom).", "No lower state came from starting with parallel spins.", "Its electrons could fill whole bands, but these overlap the next by at least 1.32 eV."]}, "run_times": {"relaxation_and_ground_state": ["The learned potential PET-MAD, first guess at the structure, which DFT may not use (8 atoms): 9 s on 4 vCPUs (AMD EPYC).", "r²SCAN single point, 6 runs (8 atoms): from 7 s (216 k-points, light settings) to 14 s (648 k-points) on 4 vCPUs (AMD EPYC), summing to 62 s.", "r²SCAN relaxation, 2 runs (8 atoms): 10 s (100 k-points, 5 steps) and 14 s (294 k-points, 4 steps) on 4 vCPUs (AMD EPYC).", "r²SCAN single point with band energies (8 atoms, 300 k-points, bands at 160 k-points): 15 s on 4 vCPUs (AMD EPYC).", "Together these used 7.3 vCPU-minutes."]}}